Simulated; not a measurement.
{"formula": "Y2Pd4Ga3Ge", "space_group": "P-4m2", "property": "optical response and colour of a metal", "method": {"name": "r²SCAN", "program": "dft", "known_error": "In our tests on 21 metals, its reflectance near 633 nm missed the measured one by 4 percentage points in the median, but by 19 to 28 in copper, TiN and AuAl₂, and in an earlier test by 38 in VN."}, "notes": ["The spectrum is that of independent particles, without local fields or spin–orbit coupling. The free electrons' damping isn't calculated, but taken as 0.1 eV. The transitions between bands are smeared by 0.1 eV, and their lifetimes, which would smooth peaks and dips, are left out.", "A reflectance is a flat surface's at normal incidence, and the colour is that of its mirror reflection in daylight. They and ε are means over polarisations. The film is free-standing and has that mean ε, and the sunlight is AM1.5G. The sphere is far smaller than the wavelength, and a value for a range is a mean over photon energy.", "The lowest plasmon is taken as the first energy at which ε₁ rises through zero with an ε₂ under 2, or under 5 if that zero is sharp. The strongest peak of energy loss can lie far higher. Over 8 eV ε₁ often grazes zero, so the plasmon can be many eV wide, and another zero could have counted. Its energy hasn't been tested against measurement."], "structure": {"cell": {"a": 4.142, "c": 10.644}, "sites": [["Y", "2g", 0, 0.5, 0.2599], ["Pd", "1a", 0, 0, 0], ["Pd", "1b", 0.5, 0.5, 0], ["Pd", "2g", 0, 0.5, 0.6365], ["Ga", "1c", 0.5, 0.5, 0.5], ["Ga", "2g", 0, 0.5, 0.8666], ["Ge", "1d", 0, 0, 0.5]], "relaxed_in": "r²SCAN", "starting_structure": "a calculated one from the Alexandria database"}, "values": {"unscreened_plasma_energy_of_free_electrons_eV": 4.19, "least_unscreened_plasma_energy_over_polarisations_eV": 2.55, "polarisation_of_plasmon_and_onset": "across c", "lowest_plasmon_eV": 13.39, "interband_onset_eV": null, "reflectance_percent": {"450 nm": 46, "550 nm": 59, "633 nm": 65, "650 nm": 66}, "permittivity_at_633_nm": {"ε1": -9.1, "ε2": 13}, "interband_ε2": {"0.5 eV": 86, "0.75 eV": 65, "1 eV": 42, "1.25 eV": 27, "1.5 eV": 21, "2 eV": 12, "3 eV": 7.4, "5 eV": 6.9}, "plasmonic_quality_−ε1/ε2_at_633_nm": 0.7, "colour_CIELAB": {"L*": 81, "a*": 1, "b*": 12, "C*": 12}, "sunlight_absorbed_by_an_opaque_piece_percent": 36, "daylight_through_a_10_nm_film_percent": 36, "width_of_hyperbolic_range_eV": 0.0, "absorption_of_a_small_sphere_in_water_um2_per_um3": {"400 to 700 nm": 25, "700 to 1350 nm": 4.7}, "mean_interband_ε2_from_800_to_2500_nm": 45}, "ground_state": {"method": "r²SCAN", "program": "dft", "energy_above_hull_meV_per_atom": 56, "magnetic_order": "none"}, "notes_on_the_results": {"notes": ["The free electrons' plasma energy is 4.19 eV (4.8 across c and 2.5 along c). The plasmon is given for light polarised across c, where the crystal conducts best. That polarisation's ε₁ first rises through zero at 3.52 eV, but with an ε₂ of 6.1 that is too damped to count as a plasmon. The lowest zero that is sharp, or has little loss, is the plasmon at 13.39 eV.", "Up to 8 eV, the mean ε₂ of the transitions between bands has a local peak of 9.4 at 4.2 eV. For light polarised across c, the ε₂ of the transitions between bands is already over 1 at 0.3 eV, the lowest energy that is looked at, so no onset is given. A clear window, in which it stays under 1 just above the plasmon, is looked for only where the plasmon lies under 5 eV.", "At 633 nm, depending on the polarisation, it reflects 63% across c and 67% along c, a contrast of 3 points by the unrounded values.", "The absorption of a small sphere of it in water has no strong, clear peak between 0.5 and 5 eV, but rises to 64 μm² per μm³ by 5 eV. The sphere's plasmon needs ε₁ near −3.5 and a small ε₂.", "From 4.72 eV to 6.02 eV, ε₁ is negative for one polarisation and positive for another, and that is the widest of several such stretches. But to count as hyperbolic it has to be larger in size than ε₂ in both, and no such range is 0.05 eV wide. Within that stretch it comes nearest at 5.60 eV, where ε is 0.84 + 5.9i across c and −2.7 + 6.1i along c."]}, "run_times": {"this_property": ["r²SCAN single point with independent-particle optics (10 atoms, 324 k-points, 162-point k-mesh for the optics, 162 bands, k·p interpolation between the k-points): 3.0 min on 4 vCPUs (Intel Xeon)."]}}